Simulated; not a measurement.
{"formula": "Zn4MnTe5", "space_group": "I-4", "property": "electronic permittivity and Born charges", "method": {"name": "HSE06 perturbation theory, with the ions held, on the structure from r²SCAN+rVV10, in its magnetic order", "program": "dft", "known_error": "In our tests of HSE06 on 15 magnetic insulators, beside four in which it gave no value or didn't finish, the electronic permittivity was typically 6% from the measured one, and no crystal's mean error was much over 10%, except in two compounds of Eu, whose values were 20 and 51% too high."}, "notes": ["The indices and the reflectance, at normal incidence, hold well below the gap and above the vibrations, and the polarisability is by Clausius and Mossotti's relation.", "Tensors have x along a and y in the plane of a and b, and a Born tensor is that of the atom at its site's listed position, with a row for each direction of the field. An element's sites are numbered in the structure's order.", "The structure's stability wasn't tested in HSE06.", "The values leave out spin–orbit coupling.", "The remaining notes are on the crystal's structure and ground state.", "Without a U, the gap in r²SCAN+rVV10 of a compound with moments on an open d shell can be several times too narrow.", "With spin–orbit coupling a gap in r²SCAN+rVV10 is usually too narrow, so it needn't be nearer the real one than the gap without.", "r²SCAN+rVV10 can choose the wrong magnetic order, or give one to a crystal that really has none."], "caution": "Some of these results are doubtful; see the notes after them.", "structure": {"cell": {"a": 9.679, "c": 6.128}, "sites": [["Zn", "8g", 0.0999, 0.3022, 0.5005], ["Mn", "2a", 0, 0, 0], ["Te", "2c", 0, 0.5, 0.25], ["Te", "8g", 0.1025, 0.7964, 0.7428]], "relaxed_in": "r²SCAN+rVV10", "starting_structure": "a calculated one, made by putting other elements into a structure from the Materials Project or the Crystallography Open Database and relaxing it with the learned potential PET-OMat"}, "values": {"electronic_permittivity": 7.07, "refractive_index": 2.66, "principal_refractive_indices": [2.658, 2.658, 2.658], "birefringence": 0.0, "reflectance_below_the_gap": 0.205, "electronic_polarisability_Å3_per_formula_unit": 45.8, "electronic_permittivity_tensor": [[7.07, 0, 0], [0, 7.07, 0], [0, 0, 7.07]], "born_charges_e": [{"site": "Zn", "mean": 2.02, "tensor": [[2.05, -0.03, -0.03], [-0.03, 2.0, -0.01], [0.06, -0.01, 2.02]]}, {"site": "Mn", "mean": 1.77, "tensor": [[1.76, 0, 0], [0, 1.76, 0], [0, 0, 1.79]]}, {"site": "Te1", "mean": -1.97, "tensor": [[-1.97, -0.03, 0], [0.03, -1.97, 0], [0, 0, -1.97]]}, {"site": "Te2", "mean": -1.97, "tensor": [[-1.95, 0, 0], [-0.02, -1.99, 0], [0.03, 0.01, -1.97]]}]}, "ground_state": {"method": "r²SCAN+rVV10", "program": "dft", "energy_above_hull_meV_per_atom": 13, "magnetic_order": "antiferromagnetic"}, "notes_on_the_results": {"notes": ["Those differ slightly, which adds to the error of any difference between the runs, and can by itself fail a check.", "The field's first k-mesh was too coarse, so HSE06's response is from a finer one.", "The remaining notes are on the crystal's structure and ground state.", "The ground state's band edges weren't searched for again with spin–orbit coupling, so its gap with that may be too wide."]}, "run_times": {"this_property": ["HSE06 single point (20 atoms, 8 k-points, spin-polarised): 42 s on 16 vCPUs (AMD EPYC).", "HSE06 DFPT permittivity and Born charges with their ground state (20 atoms, 8 k-points, spin-polarised): 17 min on 32 vCPUs (AMD EPYC).", "PBEsol+U single point, 2 runs (20 atoms, spin-polarised): 15 s (16 k-points) and 75 s (72 k-points) on 4 vCPUs (Intel Xeon).", "PBEsol+U single point with band energies, 2 runs (20 atoms, 72 k-points, spin-polarised): 55 s (bands at 3 k-points) and 83 s (bands at 38 k-points) on 4 vCPUs.", "PBEsol+U DFPT permittivity and Born charges with their ground state (20 atoms, 8 k-points, spin-polarised): 7.4 min on 4 vCPUs (AMD EPYC 9R45).", "PBEsol+U DFPT permittivity and Born charges with their ground state, 2 runs (20 atoms, spin-polarised): 5.8 min (54 k-points, 96-point k-mesh for the field's response in a reduced basis) and 43 min (160 k-points, 1,400-point k-mesh for the field's response in a reduced basis) on 32 vCPUs.", "HSE06 DFPT permittivity and Born charges with their ground state (20 atoms, 45 k-points, further k-points of its own for the field's response, spin-polarised): 35 min on 32 vCPUs (Intel Xeon).", "Together these used 55 vCPU-hours."]}}